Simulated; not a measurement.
{"material": "amorphous SiO₂/largely crystalline HfO₂ with an oxide layer of 50% Ga and 50% Sr", "family": "dipole layers between amorphous silica and largely crystalline hafnia", "design": {"dopant": "Sr", "codopant": "Ga", "share": 50}, "added_cations_1e14_per_cm2": {"Ga": 3.63, "Sr": 3.63}, "method": "Learned potentials made this structure. NEP89 quenched the two films, and PET-MAD relaxed them, and then, with every mass set to 25 u, melted the middle of the stack at 5000 K, held it at 3200 K for 4.5 ps, cooled it to 1400 K in 9 ps and then to 100 K, and relaxed it. r²SCAN at 500 eV (PAW, Γ point, dipole correction) then relaxed it for up to 12 steps, towards 0.12 eV/Å. Atoms tagged 0 stayed where the potentials put them, and those tagged 2 moved as one body. The undoped stacks' and crystalline oxides' values were calculated beforehand in the DFT code, with the same PAW files. A threshold shift is the vacuum step of a blank, which is the same stack with a layer of HfO₂, less this stack's.", "check_against_measurements": "This method missed its check: for six elements, differences between mean shifts were 0.32 V off, where 0.25 was allowed and predicting no change gives 0.44. That supports a large change's direction, and not its size. The other quantities are unchecked. No measured shift was compared for Ga. Measured with Sr alone, in other stacks: the most negative of five caps of unknown dose (Kirsch et al., Applied Physics Letters, 2008), whose shifts were 0.25 to 0.6 V in size (Sivasubramani et al., VLSI Symposium 2007).", "limits": "There is no silicon channel, gate metal or fixed charge, and the layer was put at the interface by hand. The potentials have no explicit long-range electrostatics. PET-MAD's energies favour large dipoles more than r²SCAN's do, so it probably exaggerates differences between layers. The slab's free faces can set its gap. The melt's height is fixed by an assumed volume for each oxide, which the added thickness mostly repeats.", "note": "This is one small glass. Its step scatters from glass to glass by 0.6 to 1.2 V, depending on the layer, so only the mean of many is a prediction. A state's shares are as the DFT code divides it among the atoms, and another division would give other shares.", "zero_of_the_shifts": "The blank only adds HfO₂ to HfO₂, which should shift nothing, yet its vacuum step lies 0.26 ± 0.05 V from that of the stack with no layer, for an unknown cause. So the zero of these shifts is unsure by about that much, and those from the blank were mostly more negative than the measured ones.", "threshold_shift_of_all_cells_V": {"mean": -0.615, "standard_error": 0.08, "cells": 128, "mean_from_the_stack_with_no_layer": -0.35}, "r2SCAN": {"vacuum_step_hafnia_less_silica_eV": -1.665, "slab_gap_eV": 3.211, "highest_filled_state_shares": {"O": 0.95, "Si": 0.04, "Hf": 0.0, "Ga": 0.0, "Sr": 0.01}, "lowest_empty_state_shares": {"O": 0.41, "Si": 0.0, "Hf": 0.58, "Ga": 0.0, "Sr": 0.0}, "threshold_shift_V": -0.157, "largest_force_left_eV_per_angstrom": 0.124, "dopants": {"Ga": {"effective_coordination_number": 3.94, "oxygen_bond_angstrom": 1.848, "share_of_its_oxygens_on_Si": 0.58, "share_of_its_oxygens_on_Hf": 0.25}, "Sr": {"effective_coordination_number": 4.77, "oxygen_bond_angstrom": 2.546, "share_of_its_oxygens_on_Si": 0.55, "share_of_its_oxygens_on_Hf": 0.5}}, "Si_O_Si_bridges": 42, "oxygens_on_one_Si": 12, "O_O_bonds": 0}, "structure_from_the_learned_potentials": {"cell_angstrom": [10.5, 10.5, 29.0], "elements": "O O Si O O O O O O Si Si Si Si O O Si O Si O O O Si Si O O Si O O Si O O O O Si O Si Si O O Si O O O O O O O O Si O O O Si O O O O Si Si Si Si O Si Si O O O O O Si O O Hf O O Hf O Hf Hf O O O Hf Hf O O Hf O Hf O Hf O O O Hf O Hf O O O O O Hf O O O O O O O O O O O O O O O O Hf O O Hf Hf O O O Hf O O Hf Hf O O O Hf O O Hf Hf O Hf Hf Hf O O Ga Ga O Sr Sr Sr Ga Sr O Ga O O O O O O", "tags": "110010010100100011101110111010101001111001101001011001010110000100111010212121212121211122222212111112212222111211112111111211222211222212212122111111111111111111", "positions_angstrom": [[0.558, 3.319, 12.451], [4.242, 8.446, 10.021], [0.344, 5.976, 6.313], [9.718, 9.804, 5.502], [2.857, 4.671, 9.28], [4.152, 6.838, 8.0], [7.251, 0.693, 5.386], [8.981, 4.631, 11.374], [0.529, 8.757, 7.621], [6.878, 10.033, 11.462], [0.458, 9.596, 8.993], [3.5, 6.407, 6.573], [5.538, 5.838, 11.879], [6.832, 5.11, 6.863], [0.654, 3.058, 8.045], [5.507, 4.121, 6.732], [6.84, 10.261, 9.874], [9.546, 8.694, 11.286], [7.925, 5.693, 9.234], [6.113, 8.684, 8.006], [1.95, 2.155, 10.316], [4.34, 4.21, 9.521], [8.328, 5.966, 10.781], [4.323, 5.068, 6.116], [0.15, 8.97, 12.467], [1.557, 9.1, 13.275], [3.358, 2.357, 12.716], [5.189, 3.599, 8.24], [0.638, 2.086, 9.366], [5.562, 2.706, 5.86], [7.031, 6.486, 11.611], [8.28, 10.356, 7.59], [6.946, 0.992, 12.12], [6.818, 10.139, 8.273], [4.544, 0.043, 5.47], [1.5, 0.945, 15.508], [3.356, 1.981, 11.07], [5.498, 9.388, 12.042], [9.566, 9.502, 9.894], [5.759, 1.071, 6.023], [3.595, 9.379, 7.62], [4.432, 6.829, 12.572], [4.508, 2.94, 10.539], [9.48, 6.137, 7.243], [8.199, 0.677, 14.59], [8.721, 3.647, 7.594], [3.735, 7.748, 5.611], [1.497, 8.841, 9.947], [0.486, 8.895, 5.986], [9.857, 2.36, 10.371], [9.505, 7.093, 10.969], [1.92, 6.02, 6.791], [4.563, 8.34, 8.424], [8.632, 2.708, 12.968], [1.916, 9.595, 5.542], [5.057, 5.436, 10.375], [0.292, 7.362, 5.417], [4.059, 9.477, 11.278], [7.548, 1.587, 13.482], [8.717, 0.44, 6.118], [3.476, 9.358, 5.992], [0.119, 4.393, 5.835], [10.071, 3.192, 6.829], [9.656, 3.214, 11.768], [9.642, 1.796, 6.116], [0.574, 0.648, 8.617], [2.881, 9.174, 12.335], [3.856, 0.482, 10.79], [5.807, 4.574, 12.838], [8.234, 5.179, 7.73], [8.129, 9.142, 11.97], [5.866, 0.78, 7.619], [6.706, 5.795, 22.087], [8.71, 5.531, 17.837], [4.958, 6.908, 21.796], [6.977, 7.02, 17.528], [6.705, 4.422, 23.559], [5.007, 4.118, 19.471], [1.459, 3.131, 23.187], [4.293, 5.075, 17.832], [3.208, 4.422, 23.558], [6.72, 0.199, 19.989], [8.458, 8.381, 23.183], [3.404, 1.524, 18.138], [1.46, 9.636, 21.6], [1.495, 2.356, 18.093], [8.388, 4.239, 19.424], [10.114, 3.049, 19.613], [3.206, 5.795, 22.085], [3.207, 9.672, 23.559], [10.208, 0.548, 22.083], [10.207, 4.424, 23.56], [3.208, 1.981, 23.614], [6.708, 7.231, 23.612], [1.521, 9.258, 19.578], [1.459, 4.386, 21.603], [10.316, 6.728, 18.444], [10.149, 5.508, 20.012], [6.515, 5.388, 16.334], [8.352, 2.74, 17.719], [5.118, 0.058, 17.959], [8.456, 4.386, 21.604], [8.458, 3.131, 23.187], [6.862, 8.205, 19.397], [10.208, 1.983, 23.611], [3.207, 7.231, 23.61], [4.958, 1.66, 21.797], [10.208, 7.234, 23.611], [5.109, 2.611, 17.889], [1.412, 10.398, 14.245], [6.894, 8.254, 16.074], [8.456, 9.636, 21.599], [3.046, 0.241, 19.695], [10.384, 0.245, 19.719], [6.77, 2.921, 19.771], [3.253, 8.188, 19.792], [8.457, 6.91, 21.796], [3.197, 5.536, 19.986], [6.666, 5.457, 19.796], [6.733, 1.46, 18.396], [3.82, 6.66, 15.648], [8.385, 0.209, 17.988], [10.062, 1.566, 18.173], [6.707, 0.545, 22.086], [4.896, 7.745, 17.919], [3.298, 2.975, 19.704], [10.207, 9.674, 23.553], [1.459, 8.381, 23.183], [4.957, 9.633, 21.602], [1.459, 1.663, 21.796], [8.542, 9.313, 19.465], [1.495, 3.968, 19.494], [4.958, 4.384, 21.601], [6.708, 1.981, 23.613], [6.708, 9.672, 23.558], [4.958, 8.379, 23.185], [8.89, 8.054, 17.791], [8.457, 1.662, 21.795], [3.207, 0.545, 22.087], [3.138, 6.695, 18.299], [1.457, 6.911, 21.794], [5.076, 9.187, 19.458], [10.206, 5.796, 22.087], [4.958, 3.13, 23.185], [10.265, 8.191, 19.912], [1.842, 7.826, 14.199], [4.734, 5.074, 16.024], [4.881, 3.217, 13.57], [2.312, 5.146, 13.113], [8.071, 3.837, 15.463], [4.672, 9.053, 15.736], [2.287, 6.566, 10.531], [3.128, 6.502, 13.931], [9.042, 9.382, 15.614], [1.403, 5.408, 18.049], [1.938, 3.446, 13.597], [3.98, 3.767, 15.052], [2.872, 0.603, 16.371], [1.378, 2.467, 15.032], [1.47, 8.001, 17.945], [0.227, 0.592, 16.504], [6.348, 2.368, 14.29]]}, "structure_after_r2SCAN": {"cell_angstrom": [10.5, 10.5, 29.0], "elements": "O O Si O O O O O O Si Si Si Si O O Si O Si O O O Si Si O O Si O O Si O O O O Si O Si Si O O Si O O O O O O O O Si O O O Si O O O O Si Si Si Si O Si Si O O O O O Si O O Hf O O Hf O Hf Hf O O O Hf Hf O O Hf O Hf O Hf O O O Hf O Hf O O O O O Hf O O O O O O O O O O O O O O O O Hf O O Hf Hf O O O Hf O O Hf Hf O O O Hf O O Hf Hf O Hf Hf Hf O O Ga Ga O Sr Sr Sr Ga Sr O Ga O O O O O O", "tags": "110010010100100011101110111010101001111001101001011001010110000100111010212121212121211122222212111112212222111211112111111211222211222212212122111111111111111111", "positions_angstrom": [[0.486, 3.361, 12.571], [4.31, 8.382, 10.006], [0.344, 5.976, 6.313], [9.718, 9.804, 5.502], [2.83, 4.579, 9.284], [4.152, 6.838, 8.0], [7.251, 0.693, 5.386], [9.004, 4.622, 11.368], [0.529, 8.757, 7.621], [6.913, 9.956, 11.466], [0.458, 9.596, 8.993], [3.5, 6.407, 6.573], [5.63, 5.738, 11.844], [6.832, 5.11, 6.863], [0.654, 3.058, 8.045], [5.507, 4.121, 6.732], [6.83, 10.225, 9.888], [9.591, 8.657, 11.248], [7.929, 5.681, 9.226], [6.113, 8.684, 8.006], [1.948, 2.094, 10.312], [4.325, 4.158, 9.515], [8.362, 5.949, 10.755], [4.323, 5.068, 6.116], [0.18, 8.905, 12.46], [1.676, 9.0, 13.126], [3.376, 2.361, 12.621], [5.189, 3.599, 8.24], [0.65, 2.081, 9.348], [5.562, 2.706, 5.86], [7.067, 6.482, 11.557], [8.28, 10.356, 7.59], [6.93, 0.878, 12.178], [6.818, 10.139, 8.273], [4.544, 0.043, 5.47], [1.985, 0.877, 15.09], [3.362, 1.904, 11.023], [5.536, 9.29, 12.075], [9.563, 9.507, 9.885], [5.759, 1.071, 6.023], [3.595, 9.379, 7.62], [4.663, 6.679, 12.744], [4.525, 2.82, 10.448], [9.48, 6.137, 7.243], [8.263, 0.703, 14.645], [8.721, 3.647, 7.594], [3.735, 7.748, 5.611], [1.48, 8.837, 9.955], [0.486, 8.895, 5.986], [9.89, 2.358, 10.363], [9.553, 7.064, 10.914], [1.92, 6.02, 6.791], [4.563, 8.34, 8.424], [8.606, 2.618, 12.863], [1.916, 9.595, 5.542], [4.982, 5.413, 10.382], [0.292, 7.362, 5.417], [4.116, 9.355, 11.27], [7.55, 1.538, 13.506], [8.717, 0.44, 6.118], [3.476, 9.358, 5.992], [0.119, 4.393, 5.835], [10.071, 3.192, 6.829], [9.664, 3.196, 11.746], [9.642, 1.796, 6.116], [0.574, 0.648, 8.617], [2.954, 8.714, 12.172], [3.808, 0.367, 10.902], [6.013, 4.363, 12.573], [8.234, 5.179, 7.73], [8.183, 9.09, 11.974], [5.866, 0.78, 7.619], [7.328, 5.557, 21.46], [9.293, 5.333, 17.172], [5.579, 6.671, 21.169], [7.56, 6.883, 16.934], [7.326, 4.184, 22.932], [5.645, 3.909, 18.859], [2.08, 2.894, 22.56], [4.973, 4.937, 17.286], [3.83, 4.185, 22.931], [7.305, 0.013, 19.346], [9.079, 8.144, 22.556], [4.047, 1.353, 17.542], [2.081, 9.399, 20.974], [2.115, 2.143, 17.559], [9.013, 4.036, 18.807], [10.746, 2.872, 19.062], [3.828, 5.557, 21.458], [3.828, 9.434, 22.932], [10.829, 0.311, 21.456], [10.829, 4.187, 22.933], [3.829, 1.744, 22.987], [7.329, 6.994, 22.985], [2.126, 9.068, 18.951], [2.08, 4.148, 20.976], [10.925, 6.544, 17.799], [10.747, 5.33, 19.37], [7.004, 5.355, 15.631], [9.004, 2.578, 17.148], [5.71, -0.119, 17.308], [9.077, 4.149, 20.978], [9.079, 2.893, 22.56], [7.479, 8.019, 18.808], [10.829, 1.746, 22.984], [3.828, 6.993, 22.983], [5.579, 1.422, 21.17], [10.829, 6.996, 22.984], [5.728, 2.447, 17.271], [1.786, 10.495, 13.714], [7.469, 8.114, 15.483], [9.077, 9.398, 20.972], [3.692, 0.029, 19.076], [10.982, 0.05, 19.184], [7.404, 2.705, 19.127], [3.852, 8.002, 19.171], [9.078, 6.673, 21.169], [3.771, 5.316, 19.373], [7.307, 5.25, 19.204], [7.357, 1.264, 17.714], [4.082, 6.632, 15.466], [9.027, 0.029, 17.429], [10.678, 1.387, 17.657], [7.328, 0.308, 21.46], [5.543, 7.592, 17.339], [3.942, 2.772, 19.093], [10.828, 9.437, 22.926], [2.08, 8.144, 22.556], [5.578, 9.395, 20.975], [2.08, 1.425, 21.169], [9.158, 9.108, 18.858], [2.142, 3.791, 18.874], [5.58, 4.146, 20.974], [7.33, 1.744, 22.986], [7.329, 9.435, 22.931], [5.579, 8.141, 22.559], [9.483, 7.872, 17.166], [9.078, 1.424, 21.169], [3.828, 0.308, 21.46], [3.739, 6.539, 17.664], [2.078, 6.674, 21.168], [5.678, 9.018, 18.832], [10.828, 5.559, 21.46], [5.58, 2.893, 22.558], [10.879, 7.986, 19.283], [1.84, 7.843, 14.224], [5.217, 5.07, 15.467], [4.993, 3.104, 13.348], [2.187, 5.29, 12.955], [8.799, 3.899, 15.061], [5.323, 8.956, 15.09], [2.258, 6.518, 10.438], [3.148, 6.484, 13.877], [9.511, 9.309, 15.084], [2.008, 5.208, 17.413], [2.062, 3.545, 13.476], [4.04, 3.975, 14.634], [3.483, 0.589, 15.699], [1.579, 2.421, 14.851], [2.06, 7.821, 17.348], [0.887, 0.234, 16.128], [6.333, 2.284, 14.266]]}, "run_times": ["melt and quench of 2 cells with the learned potential PET-MAD, 64 runs (162 atoms): 2,303 to 5,479 s each on 4 vCPUs (AMD EPYC, Intel Xeon).", "r²SCAN relaxation, 128 runs (162 atoms): 106 to 926 s each on 16 vCPUs (AMD EPYC, Intel Xeon).", "HSE06 single point, 4 runs (162 atoms): 407 to 569 s each on 16 vCPUs (AMD EPYC)."]}